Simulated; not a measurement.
{"formula": "Sn2SbO6", "space_group": "P4_2/mnm", "property": "orbital make-up of the electronic states", "method": {"name": "r²SCAN, with Löwdin's projections of the states", "program": "our DFT code", "known_error": "In our tests on 61 crystals, our DFT code and VASP agreed within 0.05 eV on a centre and 1 point on a share nine times in ten, but another choice of orbitals often changes a share by 10 to 60% of itself, and typically moves a centre by 0.1 eV, or by 0.3 for an early metal's d and 0.7 for a metal's p."}, "notes": ["Our DFT code projects the states on free atoms' orbitals, made orthogonal by Löwdin's method, and our own script averages over energy, so counts and shares are approximate.", "A shell's centre is the mean energy of the middle 80% of its filled states, over all its element's atoms, and its marks are the means around their 10% and 90% points. Its count includes its share of the bonds, so a formally empty shell has one too.", "What a shell has below the lowest energy that is counted, as in the 2s bands of N, O and F, is left out, so its count can be short.", "Energies are from the Fermi level, and states are counted down to −12 eV, or −17 for Sn 5s and Sb 5s. A shell may have gaps between its marks, so its centre is a mean and needn't be a level. Weight in a distant band can pull a mark far out, and the centre too.", "Densities of states are of both spins, and are converged to about 5%, except beside narrow peaks and in dips. Those at the Fermi level are averaged over about 0.1 eV, so beside a steep edge they take in its tail.", "The rest of the states lies in shells that aren't named, such as most elements' outer s, or in no orbital, as between the atoms.", "These states are calculated without spin–orbit coupling, which would split Sb 5p and Sn 5p."], "caution": "The crystal's structure or ground state is in some doubt; see the notes after the results.", "structure": {"cell": {"a": 4.816, "c": 9.77}, "sites": [["Sn", "4e", 0, 0, 0.3334], ["Sb", "2a", 0, 0, 0], ["O", "4f", 0.3066, 0.3066, 0], ["O", "8j", 0.306, 0.306, 0.3323]], "relaxed_in": "r²SCAN", "starting_structure": "a calculated one from the Alexandria database"}, "values": {"filled_shells": {"Sn 5s": {"electrons_per_atom": 0.7, "centre_eV": -9.39, "lower_mark_eV": -11.0, "upper_mark_eV": -4.1}, "Sn 5p": {"electrons_per_atom": 0.9, "centre_eV": -7.04, "lower_mark_eV": -8.8, "upper_mark_eV": -5.2}, "Sb 5s": {"electrons_per_atom": 1.2, "centre_eV": -9.04, "lower_mark_eV": -11.8, "upper_mark_eV": -0.3}, "Sb 5p": {"electrons_per_atom": 1.2, "centre_eV": -7.47, "lower_mark_eV": -9.1, "upper_mark_eV": -5.7}, "O 2p": {"electrons_per_atom": 5.0, "centre_eV": -5.72, "lower_mark_eV": -9.1, "upper_mark_eV": -4.0}}, "states_at_the_fermi_level_per_eV_per_atom": 0.23, "mean_states_per_eV_per_atom_in_ranges_from_the_fermi_level": {"−1.5 to 0 eV": 0.066, "−0.3 to 0 eV": 0.15, "0 to 0.3 eV": 0.25, "0 to 1.5 eV": 0.075}, "shares_at_the_fermi_level_percent": {"O 2p": 44, "Sb 5s": 36, "Sn 5p": 5, "Sn 5s": 4, "Sb 5p": 1, "the rest": 10}, "states_at_the_fermi_level_per_eV_per_atom_of_its_element": {"Sn 5s": 0.044, "Sn 5p": 0.048, "Sb 5s": 0.76, "Sb 5p": 0.013, "O 2p": 0.16}}, "ground_state": {"method": "r²SCAN", "program": "our DFT code", "energy_above_hull_meV_per_atom": 108, "magnetic_order": "none"}, "notes_on_the_results": {"notes": ["Within 1.5 eV of the Fermi level the density of states, per eV and atom and averaged over about 0.1 eV, is highest (0.29) at +0.30 eV. It stays above half of that from −0.13 to +0.42 eV. Unaveraged, it is under 0.002, as in a gap or a very light band, from about +0.47 to +1.52 eV.", "The remaining notes are on the crystal's structure and ground state.", "By the formula's charges, its Sb has a partly filled s shell, so in the real crystal those ions may split into two valences and open a gap. In our tests BaBiO₃, SrBiO₃ and BiO₂ were metals with one Bi site, but had gaps in lower forms with two."]}, "run_times": {"this_property": ["Our DFT code, r²SCAN single point with density of states (18 atoms, 256 k-points, 1,372-point k-mesh for the density of states): 26 s on 16 vCPUs (AMD EPYC)."]}}